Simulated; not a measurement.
{"formula": "Pb(AsF6)2", "space_group": "P-4m2", "property": "relaxed structure and formation energy", "method": {"name": "r²SCAN+rVV10", "program": "dft", "known_error": "On layered crystals in our tests, it missed measured formation enthalpies by 0.08 eV per atom and volumes by 1.9% on average; but in 131 F-rich crystals, r²SCAN+rVV10, mostly without a U, made every volume smaller than the measured one, by 6% on average. Its competing phases and elements may have used any of our builds. Put on one zero, their energies agreed within 0.13 meV per atom in nine of ten, but about one magnetic run in fifty ended in another state."}, "notes": ["A learned potential took the relaxation's first steps, and DFT finished it. No distortion of lower symmetry was looked for, except any that an order of spins or orbitals brings, so the crystal may be unstable against one.", "The values with spin–orbit coupling rest on a further run, with no atom moved. All the others leave it out. In our tests on four compounds of Pb, formation energies lay 0.12 eV per atom below measured enthalpies on average without the coupling, and 0.03 below with it.", "The hull is built from a list of measured and predicted phases of these elements, in the same method. Most of those were relaxed by a learned potential and then loosely by DFT, which in a few left the potential's cell as it was.", "Without spin–orbit coupling, which lowers free atoms of Tl, Pb, Bi and Po, the cohesive energy is too high.", "A label such as F1 counts that element's sites, in the structure's order.", "The formation energy is relative to fcc Pb, grey As and F₂ molecules.", "Our list of phases has no other structure of this formula, so none was compared.", "Without spin–orbit coupling, the gap in r²SCAN+rVV10 of a halide of Tl or Pb is typically about 10% too narrow.", "With spin–orbit coupling a gap in r²SCAN+rVV10 is usually too narrow, so it needn't be nearer the real one than the gap without."], "values": {"formation_energy_eV_per_atom": -2.387, "energy_above_hull_meV_per_atom": 6, "cohesive_energy_eV_per_atom": 3.71, "band_gap_eV": 6.14, "gap_is_direct": false, "least_direct_gap_eV": 6.63, "density_g_per_cm3": 4.31, "volume_Å3_per_atom": 15.04, "magnetic_order": "none", "formation_energy_with_spin_orbit_eV_per_atom": -2.359, "band_gap_with_spin_orbit_eV": 5.75, "least_direct_gap_with_spin_orbit_eV": 5.75, "dimensions_of_bonding": 2, "is_polar": false, "nearest_neighbours_Å": {"As–F": 1.69, "Pb–F": 2.69}, "neighbours": {"Pb": "12 F (8 at 2.69 and 4 at 2.74 Å) [PbF₁₂ cuboctahedron]", "As": "6 F (1 at 1.69, 4 at 1.74 and 1 at 1.81 Å) [AsF₆ octahedron, angles 86 to 94°]", "F1": "1 As at 1.81 Å and 2 Pb at 2.74 Å", "F2": "1 As at 1.69 Å", "F3": "1 As at 1.74 Å and 1 Pb at 2.69 Å (As–F–Pb 97°)"}, "lowest_mixture_of_other_formulas": [{"formula": "Pb(AsF6)F", "space_group": "P-1", "share_of_atoms": 0.6, "formation_energy_eV_per_atom": -2.489, "structure_is_from": "the Materials Project"}, {"formula": "AsF5", "space_group": "P6_3/mmc", "share_of_atoms": 0.4, "formation_energy_eV_per_atom": -2.247, "structure_is_from": "the Materials Project"}], "energy_above_that_mixture_meV_per_atom": 6}, "structure": {"cell": {"a": 5.463, "c": 7.559}, "sites": [["Pb", "1a", 0, 0, 0], ["As", "2g", 0, 0.5, 0.265], ["F", "2g", 0, 0.5, 0.0258], ["F", "2g", 0, 0.5, 0.488], ["F", "8l", 0.2219, 0.2717, 0.2494]], "relaxed_in": "r²SCAN+rVV10", "before_relaxation": {"source": "a calculated one, made by putting other elements into a structure from the Materials Project or the Crystallography Open Database and relaxing it with the learned potential PET-OMat", "space_group": "P-4m2", "cell": {"a": 5.635, "c": 7.926}, "sites": [["Pb", "1a", 0, 0, 0], ["As", "2g", 0, 0.5, 0.2576], ["F", "2g", 0, 0.5, 0.0257], ["F", "2g", 0, 0.5, 0.4751], ["F", "8l", 0.2192, 0.2733, 0.2424]]}}, "notes_on_the_results": {"notes": ["Through its 12 F, Pb shares faces with 4 As, and corners with 4 Pb. Through its 6 F, As shares faces with 2 Pb.", "The strongest bonds, judged by their lengths, form layers, and the shortest contact between those is F–F at 2.91 Å.", "No moments survive from a start with parallel spins.", "The band gap is indirect, from A to Γ. The least direct gap lies at Γ."]}, "run_times": {"relaxation_and_ground_state": ["r²SCAN+rVV10 single point, 2 runs (15 atoms, 36 k-points): 6 s and 14 s (spin-polarised) on 4 vCPUs.", "r²SCAN+rVV10 relaxation (15 atoms, 36 k-points, 9 steps): 26 s on 4 vCPUs (AMD EPYC).", "r²SCAN+rVV10 relaxation (15 atoms, 245 k-points, 2 steps): 11 s on 16 vCPUs (AMD EPYC).", "r²SCAN+rVV10 single point with band energies, 2 runs (15 atoms, 36 k-points): 10 s (bands at 6 k-points) and 19 s (bands at 40 k-points) on 4 vCPUs (AMD EPYC).", "r²SCAN+rVV10+SOC single point with band energies, 2 runs (15 atoms, 36 k-points): 10 s (bands at 10 k-points) and 26 s (with a search for the band edges over many further k-points) on 16 vCPUs (AMD EPYC).", "Together these used 18 vCPU-minutes."]}}